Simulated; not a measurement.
{"formula": "AgCd3Zr3F20", "space_group": "P6_3/m", "property": "band gap and magnetic moments under pressure", "method": {"name": "r²SCAN, from cells of slightly less and more volume with the shape and atoms relaxed, at 0 K", "program": "dft", "known_error": "In our tests of r²SCAN on nine mostly stiff crystals without moments, the gap's dE/d ln V was on average 1.0 eV from the measured one and its dE/dP 7 meV per GPa, though a soft crystal's error per GPa can be many times that, and those tests say nothing of a magnet's slopes."}, "notes": ["The remaining notes are on the crystal's structure and ground state.", "r²SCAN can choose the wrong magnetic order, or give one to a crystal that really has none."], "caution": "Some of these results are doubtful; see the notes after them.", "structure": {"cell": {"a": 10.575, "c": 8.386}, "sites": [["Ag", "2a", 0, 0, 0.25], ["Cd", "6h", 0.1637, 0.4339, 0.25], ["Zr", "6h", 0.4146, 0.2774, 0.25], ["F", "2b", 0, 0, 0], ["F", "2c", "1/3", "2/3", 0.25], ["F", "6h", 0.0356, 0.8013, 0.25], ["F", "6h", 0.0606, 0.5873, 0.25], ["F", "6h", 0.2797, 0.0551, 0.25], ["F", "6h", 0.5499, 0.1835, 0.25], ["F", "12i", 0.1443, 0.4246, 0.5118]], "relaxed_in": "r²SCAN", "starting_structure": "a measured one from the Crystallography Open Database"}, "values": {"gap_slope_with_pressure_meV_per_GPa": 6.4, "gap_slope_with_log_volume_eV": -0.59, "least_direct_gap_slope_with_log_volume_eV": -0.55, "log_moment_slope_with_log_volume": null, "hydrostatic_bulk_modulus_GPa": 91.8}, "ground_state": {"method": "r²SCAN", "program": "dft", "energy_above_hull_meV_per_atom": 14, "band_gap_eV": 0.95, "magnetic_order": "antiferromagnetic"}, "notes_on_the_results": {"notes": ["With 2% less and more volume (steps of 0.02 in ln V), and the shape and atoms relaxed, in the same magnetic order, the pressure changes by +1.93 and −1.74 GPa, which is a bulk modulus of 91.8 GPa. Each 1% of volume changes a by 0.34% and c by 0.33%.", "The r²SCAN gap changes by +10 meV when squeezed and by −13 meV when stretched, so dE/d ln V is −0.59 eV and dE/dP is 6.4 meV per GPa.", "The least direct gap changes by +10 meV when squeezed and by −12 meV when stretched, so its dE/d ln V is −0.55 eV and its dE/dP is 6.0 meV per GPa.", "The moments are too weak for a slope, at 0.022 μB per atom. From the squeezed cell to the stretched one, the integral of the spin density's size is 0.022, 0.022 and 0.022 μB per atom.", "Its elastic constants didn't settle whether the structure is mechanically stable, and these results are for it with its symmetry kept.", "A slope of under 1 eV in the volume is within the method's error, so even its sign is unsure.", "The remaining notes are on the crystal's structure and ground state.", "Without a U, the gap in r²SCAN of a compound with moments on an open d shell can be several times too narrow."]}, "run_times": {"this_property": ["r²SCAN relaxation in a fixed cell, 5 runs (54 atoms, 80 k-points, spin-polarised): from 51 s (2 steps) to 7.2 min (5 steps) on 16 vCPUs, summing to 17 min.", "r²SCAN single point with band energies, 3 runs (54 atoms, 80 k-points, bands at 23 k-points, spin-polarised): 50 s to 2.5 min each on 16 vCPUs, summing to 5.4 min.", "Together these used 5.9 vCPU-hours."]}}